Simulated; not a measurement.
{"step": "Co(CH2CCH2)(CO)* → Co(CH2CCH2)* + CO*", "face": "Co(0001)", "about": "Part of a network of reactions for the thermal atomic layer deposition of Co on itself. The slab was cut from the crystal at rev-vdW-DF2's lattice (a = 2.478, c = 4.003 Å), and is 6.0 Å thick, with its lowest 50% of atoms held. It's a magnet in rev-vdW-DF2, with up to 1.7 μB on an atom, and the learned potentials that proposed its structures take no spin. In rev-vdW-DF2's tests of this slab with Cl, CO and an adatom, a finer k-mesh than the energies' moved an energy of adsorption by up to 0.02 eV (1.2%), a wider cell (where the site was the same) by 0.01 eV (0.7%), and more held layers by 0.02 eV (0.9%), where the percentages are of those energies' mean size. r²SCAN+rVV10 makes the clean slab a stronger magnet than rev-vdW-DF2 does (1.80 μB an atom against 1.67), and can stand apart on it: counted from CH₄ and H₂, it puts a C atom 0.67 eV higher, against at most 0.13 on the pure metals without spin.", "method": "Plane-wave PAW DFT in our DFT code. rev-vdW-DF2 made the structures and vibrations, from starts that learned potentials proposed, and r²SCAN+rVV10, optB88-vdW and RPBE are single points on those structures. optB88-vdW is close kin to rev-vdW-DF2, so their agreement shows little, and RPBE has no dispersion, so it binds large fragments too weakly. A star marks what is adsorbed. Each fragment is alone in its cell on a clean face, where a film that grows is crowded and rough. Energies are electronic, with no zero-point energy unless they say so. The slab is Co64, with its lowest 32 atoms held, in a cell of 0.85 nm² by 22.5 Å, with a dipole correction. Its k-mesh is 2×2 shifted for structures and 3×3 shifted for energies, which are extrapolated from a Gaussian smearing of 0.2 eV. Each energy had a search for lower electronic states. rev-vdW-DF2's also tested for a magnet, and the other methods have spin only where it found one. Wavenumbers are with the slab held still, so by the reduced mass the stretch of a bond to one of its atoms is too low, by up to about half where that atom is much the lighter. Reactants and products are each at their lowest found, and apart, from runs that aren't among those timed here. Atoms count as bonded within 1.22 times the sum of their covalent radii plus 0.1 Å, and hollows of different stacking aren't told apart.", "search": "The learned potential PET-MAD began 18 scans and 40 guesses with the bonds half made, and refined the lowest, which it also tried at 24 other places. Another learned potential climbed from 32 copies of the lowest tops. DFT tried 3 of the lowest paths, and a lower one may exist. Moves between sites and conformers are taken to be faster than the step. One calculator jumped between all these structures, which is the likely cause of any warning on its trajectory's energy.", "known_errors": ["Against 15 barriers of small molecules on Ru, Rh, Ir and NiAl, derived from measurements (three are those of functionals that match molecular beams, one of them RPBE), the mean absolute error was 0.41 eV (46% of the mean size) in rev-vdW-DF2, 0.50 (55%) in r²SCAN+rVV10, 0.35 (39%) in optB88-vdW and 0.16 (18%) in RPBE. On average rev-vdW-DF2 put the 7 from the gas 0.56 eV (77%) too low, the 5 splittings on the surface 0.29 eV (31%) too low and the 3 recombinations 0.28 eV (22%) too high. In rev-vdW-DF2, 29 differences between them of over 0.2 eV (0.87 on average) were 58% off, and 86% had the right sign. So rev-vdW-DF2 missed our pass mark (0.2 eV and 25%, with differences under 50% off and 85% right in sign). RPBE met it. Trends between faces are barely tested. No measured case had a halogen, a precursor or a large ligand, or was on Mo or a silicide.", "In all 26 whole reactions that were checked against tabulated enthalpies (of metal halides, carbonyls and RuO₄), all four methods put the way from the gaseous precursor to the film too far uphill, by a mean 1.6 to 1.9 eV a molecule (47% to 57% of the mean size). Their spread doesn't show this error, and how it's shared among the steps is unknown.", "A random 162 steps were searched again on PET-MAD alone, about three times as hard and from another seed. In rev-vdW-DF2 its top was over 0.1 eV lower (about 14% of a typical barrier) in 24, and that much higher in 11. Only 10 of the lower ones were converged saddles that lead to the products, and those were at most 0.5 eV lower.", "As a test of the program alone, VASP made r²SCAN+rVV10 single points on the same structures for 1099 steps of smaller fragments without spin. Its barriers differed from our DFT code's by a mean 0.004 eV (0.6% of their mean size), and by at most 0.03."], "outcome": "The top is a saddle that was converged on DFT's forces, with a negative curvature along its mode. DFT relaxations from its two sides gave the structures before and after it. Those could stop at 0.05 eV/Å, so either may be a shelf and no true minimum.", "top_above_the_reactants_eV": {"rev-vdW-DF2": 0.49, "r²SCAN+rVV10": 0.41, "optB88-vdW": 0.44, "RPBE": 0.33, "range": "0.16 eV, 38% of their mean size (0.08 eV without RPBE)"}, "reaction_energy_eV": {"rev-vdW-DF2": 0.33, "r²SCAN+rVV10": 0.0, "optB88-vdW": 0.33, "RPBE": 0.21, "range": "0.33 eV, 152% of their mean size (0.33 eV without RPBE)", "signs": "too near zero to tell"}, "rates": {"about": "By transition-state theory, at kT/h over the highest in free energy of the top and the two sides, with no tunnelling, diffusion or count of equivalent paths. Where two fragments meet, a constant is per site, and is to be multiplied by both coverages. The adsorbate's atoms vibrate harmonically on a rigid slab, with imaginary modes and those under 50 cm⁻¹ raised to that, which understates the entropy of what is loosely bound.", "°C": [200, 300, 400], "forward": {"rev-vdW-DF2_zero_point_change_to_the_top_eV": -0.02, "rev-vdW-DF2_prefactor_over_the_top_at_300_°C_per_s": "1.3e+13", "log10_rate_constant_per_s": {"rev-vdW-DF2": [8.0, 9.0, 9.6], "r²SCAN+rVV10": [8.9, 9.7, 10.2], "optB88-vdW": [8.6, 9.4, 10.0], "RPBE": [9.7, 10.3, 10.8], "range": [1.7, 1.3, 1.2], "range_without_RPBE": [0.9, 0.7, 0.6]}}, "backward": {"rev-vdW-DF2_zero_point_change_to_the_top_eV": 0.02, "rev-vdW-DF2_prefactor_over_the_top_at_300_°C_per_s": "3.1e+12", "log10_rate_constant_per_s": {"rev-vdW-DF2": [10.5, 10.9, 11.1], "r²SCAN+rVV10": [7.9, 8.7, 9.3], "optB88-vdW": [11.1, 11.3, 11.5], "RPBE": [10.9, 11.2, 11.4], "range": [3.2, 2.6, 2.2], "range_without_RPBE": [3.2, 2.6, 2.2]}}}, "in_rev-vdW-DF2": {"apart": {"Co(CH2CCH2)(CO)*": "Co to 3 Co; C to 1 Co; C to 2 Co (×2); C to 3 Co", "Co(CH2CCH2)*": "Co to 3 Co; C to 3 Co (×2); C to 1 Co", "CO*": "C to 3 Co"}, "along_the_path": {"before": {"eV_against_the_top_on_the_structures_mesh": -0.5, "parting_Co1–C9_Å": 2.33, "bonded": "Co to 3 Co; C to 1 Co; C to 2 Co (×2); C to 3 Co"}, "top": {"eV_against_the_top_on_the_structures_mesh": 0.0, "parting_Co1–C9_Å": 2.96, "bonded": "Co to 3 Co; C to 1 Co; C to 2 Co (×3)"}, "after": {"eV_against_the_top_on_the_structures_mesh": -0.08, "parting_Co1–C9_Å": 3.52, "bonded": "Co to 3 Co; C to 1 Co; C to 2 Co (×2); C to 3 Co"}}, "at_the_top": {"bonds_to_the_slab_Å": {"Co1–Co(s)": [2.23, 2.28, 2.43], "C2–Co(s)": [2.06], "C5–Co(s)": [2.06, 2.33], "C6–Co(s)": [2.12, 2.15], "C9–Co(s)": [1.88, 1.9]}, "own_bonds_Å": {"Co1–C5": 1.93, "C2–C5": 1.44, "C5–C6": 1.47, "C9–O10": 1.19}, "bader_charge_e": -0.86, "bader_charges_e": {"Co1": 0.31, "C2": -0.16, "C5": -0.33, "C6": -0.3, "C9": 0.57, "O10": -1.09}, "work_function_eV": {"clean": 5.21, "with_it": 4.76}, "d_band_centre_of_the_bonded_atoms_when_clean_eV": -1.39, "moment_of_the_cell_μB": {"clean": 106.89, "with_it": 106.16}, "largest_move_of_a_slab_atom_Å": 0.11, "wavenumbers_cm-1": "73i 91 111 133 154 206 229 230 270 290 310 329 360 410 511 629 663 851 883 954 974 1100 1204 1343 1411 1705 2610 2965 2980 3052", "structure_Å": "Co1 0.00 0.00 1.76; C2 -2.58 1.21 2.15; H3 -1.97 2.06 2.46; H4 -3.55 1.16 2.66; C5 -1.93 -0.04 1.87; C6 -2.73 -1.27 1.75; H7 -3.83 -1.08 1.94; H8 -2.42 -2.17 2.31; C9 2.94 0.13 1.49; O10 2.99 0.11 2.69; Co(s) 1.03 -1.02 0.00; Co(s) -0.21 1.27 -0.06; Co(s) -1.47 -0.96 0.08; Co(s) -2.72 1.23 0.09; Co(s) -3.96 -1.00 0.01; Co(s) 3.49 -0.97 0.05; Co(s) 2.23 1.19 0.10"}}, "run_times": ["a search for a fragment's poses with the learned potential PET-MAD (74 atoms): 550 s on 16 vCPUs (AMD EPYC).", "a search for a step's saddles with the learned potential PET-MAD (74 atoms): 1,228 s on 16 vCPUs (AMD EPYC).", "rev-vdW-DF2 search for a saddle and its ends in our DFT code, with the learned potential PET-MAD choosing the steps, 2 runs (74 atoms): 1,069 to 4,051 s each on 16 vCPUs (AMD EPYC, Intel Xeon).", "rev-vdW-DF2 relaxation of a slab in our DFT code (64 atoms): 82 s on 16 vCPUs (Intel Xeon).", "rev-vdW-DF2 single point on a slab in our DFT code, with a search for lower electronic states, 3 runs (64 to 74 atoms): 138 to 801 s each on 16 vCPUs (Intel Xeon).", "r²SCAN+rVV10 single point on a slab in our DFT code, with a search for lower electronic states, 2 runs (64 to 74 atoms): 241 to 1,035 s each on 16 vCPUs (AMD EPYC, Intel Xeon).", "optB88-vdW single point on a slab in our DFT code, with a search for lower electronic states, 2 runs (64 to 74 atoms): 258 to 277 s each on 16 vCPUs (Intel Xeon).", "RPBE single point on a slab in our DFT code, with a search for lower electronic states, 2 runs (64 to 74 atoms): 124 to 334 s each on 16 vCPUs (AMD EPYC, Intel Xeon).", "searches for saddles and their ends with a learned potential, and not DFT (74 atoms): 22 s on one shared H100.", "rev-vdW-DF2 force constants of an adsorbate by finite differences in our DFT code, 2 runs (74 atoms): 1,165 to 2,088 s each on 16 vCPUs (Intel Xeon)."]}